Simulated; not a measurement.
{"material": "amorphous Si₇₇Y₂₃ oxide", "nominal_atomic_percent": {"O": 65.34, "Si": 26.69, "Y": 7.97}, "how_its_cells_were_made": "The learned potential PET-MAD-S 1.6 cooled 6 melts of about 100 atoms (starting temperature 4000 to 4400 K) at 88 to 96 K/ps, with its pressure corrected to DFT's, to 45% of their starting temperature, and then to 300 K in a few ps. VASP, in r²SCAN+rVV10 without spin, then relaxed each glass's atoms and volume at 0 K. Springs kept the hot anions from pairing. So fast a quench leaves more disorder than a real glass has, and the composition may really crystallise or unmix.", "cells": 6, "density": {"method": "The volume that VASP's r²SCAN+rVV10 gave after the learned potential's quench.", "known_error": "It was 4% from the measured density (root mean square) in 45 oxide glasses and dense films.", "g_per_cm3": 2.91}, "thermal_conductivity": {"method": "Calculated by the harmonic theory of Allen and Feldman, in r²SCAN+rVV10 without spin, by our plane-wave PAW DFT code. That relaxed each cell's atoms again at its volume, to 0.003 eV/Å, and found its force constants by perturbation theory, at 500 eV and Γ. They were interpolated to 4×4×4 wavevectors, with the long-ranged forces of the Born charges. A mode's diffusivity sums its couplings to the others by the heat flux, and we gave that sum's delta function a Gaussian's standard deviation of 1.4 meV, which is four spacings of the lower half of the modes. The modes have Bose–Einstein statistics, and the structure is frozen at every temperature. Anharmonicity, the long free paths of sound waves, any electrons' heat and a film's interfaces are left out.", "known_error": "It usually reads low, and it failed its check on films. For about 55 bulk oxide glasses at room temperature, it gave a median 0.8 of the measured value, and 0.65 to 1.1 for eight in ten. About a quarter of those were measured as diffusivities, which we multiplied by our own heat capacities. For 19 oxide and nitride films the median was 0.8 too, but that range was 0.5 to 1.6, and it predicted the changes between one laboratory's films no better than assuming none. In–Zn and In–Ga–Zn oxides read 0.45 to 0.75, and no oxide of Hf or Zr could be checked. Other temperatures are nearly unchecked, and the cold values can be much lower still, as Si₃N₄'s was at 100 K.", "numerical_tests": "In tests on three to fourteen oxide cells each, other k-points, a higher cutoff or HSE06 moved the value at 300 K by under 2%. Twice the atoms moved Al₂O₃'s by 2%, and SiO₂'s by −1 ± 8%. VASP's force constants, with our own sum, agreed within 3% in two cells.", "cautions": ["Some of these results are doubtful; see the notes after them."], "at_300_k_w_per_m_k": 0.735, "its_standard_error_over_the_cells": 0.009, "by_cell_at_300_k_w_per_m_k": {"1": 0.757, "2": 0.729, "3": 0.722, "4": 0.733, "5": 0.761, "6": 0.705}, "thermal_diffusivity_at_300_k_mm2_per_s": 0.402, "by_temperature_w_per_m_k": {"100 K": 0.387, "150 K": 0.522, "200 K": 0.616, "250 K": 0.683, "300 K": 0.735, "400 K": 0.806, "500 K": 0.851, "600 K": 0.88}, "notes_on_the_results": {"cautions": ["In cells 1, 4 and 5, some interpolated modes away from Γ are imaginary, and are left out."]}}, "minimum_thermal_conductivity": {"method": "Cahill and Pohl's formula, for comparison, with the speeds of sound from Voigt's averages of VASP's r²SCAN+rVV10 elastic constants. For those a learned potential proposed how the ions follow a strain.", "known_error": "For about 75 oxides and nitrides, the value at 300 K was a median 1.0 times the measured one, and 0.7 to 1.6 for eight in ten. Such cells' Young's moduli average about a fifth under the measured ones, so the speeds are probably a tenth low.", "longitudinal_and_transverse_speeds_km_per_s": [5.27, 3.06], "at_300_k_w_per_m_k": 0.96, "at_high_temperature_w_per_m_k": 1.1}, "thermodynamics": {"method": "Our harmonic sums over the same r²SCAN+rVV10 modes of our DFT code, at constant volume.", "known_error": "They weren't checked against measurements. They leave out anharmonicity, expansion, the glass transition and the configurational entropy.", "heat_capacity_j_per_g_k": {"100 K": 0.239, "150 K": 0.367, "200 K": 0.471, "250 K": 0.557, "300 K": 0.627, "400 K": 0.733, "500 K": 0.803, "600 K": 0.851}, "vibrational_entropy_at_300_k_j_per_k_and_mole_of_atoms": 15.7, "zero_point_energy_mev_per_atom": 95.6}, "vibrations": {"method": "Our sums over the same harmonic r²SCAN+rVV10 modes and Allen–Feldman diffusivities of our DFT code, with the cells pooled. A participation ratio is 1 where all atoms share a mode's energy equally.", "known_error": "They weren't checked against measurements. In four cells of various glasses, VASP's wavenumbers agreed within about 5 cm⁻¹ (root mean square). So small a cell describes the lowest band poorly, and overstates a localised mode's participation ratio.", "columns": ["per cent of the modes", "their mean diffusivity in mm²/s", "per cent of the conductivity at 300 K", "their mean participation ratio at Γ", "per cent of the infrared intensity at Γ, by the Born charges of every cell"], "by_wavenumber_per_cm": {"0 to 100": [6.9, 0.795, 21.6, 0.33, 0.3], "100 to 200": [13.7, 0.557, 28.8, 0.39, 1.9], "200 to 300": [13.1, 0.385, 17.7, 0.44, 3.5], "300 to 400": [12.9, 0.313, 12.7, 0.44, 5.5], "400 to 500": [12.1, 0.291, 9.7, 0.42, 11.3], "500 to 600": [6.8, 0.22, 3.5, 0.33, 4.3], "600 to 700": [4.3, 0.199, 1.6, 0.31, 3.0], "700 to 800": [5.5, 0.19, 1.5, 0.26, 3.9], "800 to 900": [4.8, 0.103, 0.6, 0.15, 8.2], "900 to 1000": [6.0, 0.123, 0.6, 0.13, 19.7], "1000 to 1100": [7.9, 0.203, 1.0, 0.19, 25.1], "1100 to 1200": [5.1, 0.259, 0.7, 0.15, 11.5], "1200 to 1300": [1.0, 0.133, 0.1, 0.06, 1.8]}}, "dielectric_response": {"method": "Perturbation theory in r²SCAN+rVV10 by our DFT code, on a shifted 2×2×2 mesh, with the ions' part from the harmonic modes at Γ. One soft mode can dominate that part in a cell, so these are medians over every cell.", "known_error": "These weren't themselves checked against measurements. In 356 oxide cells both constants were a median 2% above those of a method in VASP, whose static constant erred by about 25% against measured oxides. That one was 1.6 to 1.8 times too high for five of nine films with much La or Zr, and only 0.4 to 0.6 of the four highest measured constants, those of Nb₂O₅, SrTa₂O₆, LaLuO₃ and a bismuth borate.", "electronic_dielectric_constant": 2.52, "static_dielectric_constant": 6.33, "mean_born_charges_e": {"O": -1.75, "Si": 3.23, "Y": 3.52}}, "run_times": ["r²SCAN+rVV10 relaxation, perturbation theory with a field and Allen–Feldman sums in our DFT code, 6 runs (98 to 101 atoms): 338 to 595 s each on 16 vCPUs (AMD EPYC)."]}